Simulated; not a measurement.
{"series": "CCCHO* → CHCC* + O*, on the clean faces of conductors", "what_changes": "the face", "about": "These values are gathered from the members' own records, and the series may have further members that aren't given here. A pair of members is compared in the methods that have both. The methods disagree on it if two put it in opposite orders, each by more than any stated margin, and it's otherwise too close to tell if one is within that margin. Signs are counted likewise. A percentage is null where the mean size is within the margin. Agreement between methods doesn't show that they're right.", "quantities": [{"quantity": "the reaction's energy, in eV", "methods_and_checks": ["Plane-wave PAW DFT. rev-vdW-DF2 made the structures and vibrations, from starts that learned potentials proposed, and r²SCAN+rVV10, optB88-vdW and RPBE are single points on those structures. optB88-vdW is close kin to rev-vdW-DF2, so their agreement shows little, and RPBE has no dispersion, so it binds large fragments too weakly. A star marks what is adsorbed. Each fragment is alone in its cell on a clean face, where a film that grows is crowded and rough. Energies are electronic, with no zero-point energy unless they say so. Against 9 binding energies of H, O and small molecules on Ru, Rh and Ir, derived from measurements, the mean absolute error was 0.33 eV (29% of the mean size) in rev-vdW-DF2, 0.49 (43%) in r²SCAN+rVV10, 0.33 (29%) in optB88-vdW and 0.29 (25%) in RPBE. In rev-vdW-DF2, all of them were too strong. RPBE's error is mostly that of NH₃ and two alkanes, which it binds too weakly or not at all. In rev-vdW-DF2, 7 differences between them of over 0.2 eV (0.61 on average) were 25% off, and 100% had the right sign. So rev-vdW-DF2 missed our pass mark (0.2 eV and 25%, with differences under 50% off and 85% right in sign). Trends between faces are barely tested. No measured case had a halogen, a precursor or a large ligand, or was on Mo or a compound."], "members": [{"member": "Cu(111)", "rev-vdW-DF2": 0.74, "r²SCAN+rVV10": 0.45, "optB88-vdW": 0.79, "RPBE": 1.04}, {"member": "Ir(100)", "rev-vdW-DF2": 0.39, "r²SCAN+rVV10": 0.4, "optB88-vdW": 0.33, "RPBE": 0.37}, {"member": "Mo(111)", "rev-vdW-DF2": -0.88, "r²SCAN+rVV10": -0.93, "optB88-vdW": -0.91, "RPBE": -0.79}, {"member": "Rh(100)", "rev-vdW-DF2": 0.5, "r²SCAN+rVV10": 0.46, "optB88-vdW": 0.54, "RPBE": 0.6}, {"member": "Rh(211)", "rev-vdW-DF2": -0.17, "r²SCAN+rVV10": -0.2, "optB88-vdW": -0.17, "RPBE": -0.29}], "agreement": {"margin": 0.05, "all methods but RPBE": {"on_each_member's_sign": {"agree": 5, "disagree": 0}, "on_each_pair's_order": {"agree": 8, "disagree": 0, "too_close_to_tell": 2}}, "all methods": {"on_each_member's_sign": {"agree": 5, "disagree": 0}, "on_each_pair's_order": {"agree": 8, "disagree": 0, "too_close_to_tell": 2}}, "r²SCAN+rVV10 against rev-vdW-DF2": {"on_each_member's_sign": {"agree": 5, "disagree": 0}, "on_each_pair's_order": {"agree": 8, "disagree": 0, "too_close_to_tell": 2}, "mean_difference": -0.08, "mean_absolute_difference_as_percent_of_the_mean_size": 15.7, "mean_absolute_difference_in_changes_between_members_as_percent_of_their_mean_size": 15.9}, "optB88-vdW against rev-vdW-DF2": {"on_each_member's_sign": {"agree": 5, "disagree": 0}, "on_each_pair's_order": {"agree": 10, "disagree": 0}, "mean_difference": 0.0, "mean_absolute_difference_as_percent_of_the_mean_size": 6.7, "mean_absolute_difference_in_changes_between_members_as_percent_of_their_mean_size": 7.4}, "RPBE against rev-vdW-DF2": {"on_each_member's_sign": {"agree": 5, "disagree": 0}, "on_each_pair's_order": {"agree": 10, "disagree": 0}, "mean_difference": 0.07, "mean_absolute_difference_as_percent_of_the_mean_size": 23.5, "mean_absolute_difference_in_changes_between_members_as_percent_of_their_mean_size": 24.6}}}, {"quantity": "the barrier, as the rise from the reactants to the highest of them, the top and the products, in eV", "methods_and_checks": ["Plane-wave PAW DFT. rev-vdW-DF2 made the structures and vibrations, from starts that learned potentials proposed, and r²SCAN+rVV10, optB88-vdW and RPBE are single points on those structures. optB88-vdW is close kin to rev-vdW-DF2, so their agreement shows little, and RPBE has no dispersion, so it binds large fragments too weakly. A star marks what is adsorbed. Each fragment is alone in its cell on a clean face, where a film that grows is crowded and rough. Energies are electronic, with no zero-point energy unless they say so. Against 15 barriers of small molecules on Ru, Rh, Ir and NiAl, derived from measurements (three are those of functionals that match molecular beams, one of them RPBE), the mean absolute error was 0.41 eV (46% of the mean size) in rev-vdW-DF2, 0.50 (55%) in r²SCAN+rVV10, 0.35 (39%) in optB88-vdW and 0.16 (18%) in RPBE. On average rev-vdW-DF2 put the 7 from the gas 0.56 eV (77%) too low, the 5 splittings on the surface 0.29 eV (31%) too low and the 3 recombinations 0.28 eV (22%) too high. In rev-vdW-DF2, 29 differences between them of over 0.2 eV (0.87 on average) were 58% off, and 86% had the right sign. So rev-vdW-DF2 missed our pass mark (0.2 eV and 25%, with differences under 50% off and 85% right in sign). RPBE met it. Trends between faces are barely tested. No measured case had a halogen, a precursor or a large ligand, or was on Mo or a silicide."], "members": [{"member": "Cu(111)", "rev-vdW-DF2": 1.57, "r²SCAN+rVV10": 1.43, "optB88-vdW": 1.61, "RPBE": 1.86}, {"member": "Ir(100)", "rev-vdW-DF2": 0.88, "r²SCAN+rVV10": 0.96, "optB88-vdW": 0.83, "RPBE": 0.9}, {"member": "Mo(111)", "rev-vdW-DF2": 0.48, "r²SCAN+rVV10": 0.55, "optB88-vdW": 0.43, "RPBE": 0.47}, {"member": "Rh(100)", "rev-vdW-DF2": 1.27, "r²SCAN+rVV10": 1.38, "optB88-vdW": 1.23, "RPBE": 1.29}, {"member": "Rh(211)", "rev-vdW-DF2": 1.02, "r²SCAN+rVV10": 1.09, "optB88-vdW": 1.05, "RPBE": 1.18}], "agreement": {"margin": 0.05, "all methods but RPBE": {"on_each_member's_sign": {"agree": 5, "disagree": 0}, "on_each_pair's_order": {"agree": 9, "disagree": 0, "too_close_to_tell": 1}}, "all methods": {"on_each_member's_sign": {"agree": 5, "disagree": 0}, "on_each_pair's_order": {"agree": 9, "disagree": 0, "too_close_to_tell": 1}}, "r²SCAN+rVV10 against rev-vdW-DF2": {"on_each_member's_sign": {"agree": 5, "disagree": 0}, "on_each_pair's_order": {"agree": 9, "disagree": 0, "too_close_to_tell": 1}, "mean_difference": 0.038, "mean_absolute_difference_as_percent_of_the_mean_size": 9.0, "mean_absolute_difference_in_changes_between_members_as_percent_of_their_mean_size": 19.8}, "optB88-vdW against rev-vdW-DF2": {"on_each_member's_sign": {"agree": 5, "disagree": 0}, "on_each_pair's_order": {"agree": 10, "disagree": 0}, "mean_difference": -0.014, "mean_absolute_difference_as_percent_of_the_mean_size": 4.0, "mean_absolute_difference_in_changes_between_members_as_percent_of_their_mean_size": 10.1}, "RPBE against rev-vdW-DF2": {"on_each_member's_sign": {"agree": 5, "disagree": 0}, "on_each_pair's_order": {"agree": 10, "disagree": 0}, "mean_difference": 0.096, "mean_absolute_difference_as_percent_of_the_mean_size": 9.6, "mean_absolute_difference_in_changes_between_members_as_percent_of_their_mean_size": 28.8}}}]}